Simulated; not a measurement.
{"formula": "Sc3Rh4In", "space_group": "R-3m", "property": "electric field gradients and quadrupole couplings", "method": {"name": "r²SCAN", "program": "dft", "known_error": "In our tests on 74 crystals, 83 quadrupole couplings of various elements lay typically 10% from the measured ones, and within 25% four times in five, though small ones can be far off."}, "notes": ["The gradients are for atoms at rest. Vzz is the tensor's principal value of largest size. A coupling is the size of eQVzz/h, for the isotope's tabulated quadrupole moment Q (Stone, IAEA, INDC(NDS)-0833, 2021). A site's number counts its element's sites in the structure's order.", "Spin–orbit coupling is left out, which can move the gradients at and beside In. In our tests it moved some heavy elements' by next to nothing, and Bi's in Bi₂Se₃ by over half."], "caution": "The crystal's structure or ground state is in some doubt; see the notes after the results.", "values": {"sites": {"Sc1": {"Vzz_1e21_V_per_m2": -0.08, "asymmetry": 0.0, "isotope": "45Sc", "quadrupole_coupling_size_MHz": 0.399, "highest_NQR_line_MHz": 0.086}, "Sc2": {"Vzz_1e21_V_per_m2": 0.26, "asymmetry": 0.0, "isotope": "45Sc", "quadrupole_coupling_size_MHz": 1.38, "highest_NQR_line_MHz": 0.296}, "Rh1": {"Vzz_1e21_V_per_m2": 4.23, "asymmetry": 0.0}, "Rh2": {"Vzz_1e21_V_per_m2": -2.18, "asymmetry": 0.0}, "In": {"Vzz_1e21_V_per_m2": 1.23, "asymmetry": 0.0, "Vzz_axis": "along c (towards a neighbouring Rh)", "isotope": "115In", "quadrupole_coupling_size_MHz": 23.0, "highest_NQR_line_MHz": 3.84}}}, "structure": {"cell": {"a": 4.531, "c": 22.16}, "sites": [["Sc", "3a", 0, 0, 0], ["Sc", "6c", 0, 0, 0.2473], ["Rh", "6c", 0, 0, 0.1225], ["Rh", "6c", 0, 0, 0.3735], ["In", "3b", 0, 0, 0.5]], "relaxed_in": "r²SCAN", "starting_structure": "a calculated one from the Alexandria database"}, "ground_state": {"method": "r²SCAN", "program": "dft", "energy_above_hull_meV_per_atom": 12, "magnetic_order": "none"}, "notes_on_the_results": {"notes": ["By Löwdin's projections, In's p orbital along the axis of Vzz holds 0.82 electrons, and the two across it 0.83 each on average. These counts move charge from anions to cations, so they compare only between sites with like neighbours, and to about 0.03 electron. In our tests an imbalance of under 0.2 electron followed the gradient poorly.", "At Sc1, Sc2, Rh1 and Rh2, a coarser mesh of k-points may change the gradient by up to a quarter, or by 0.04 × 10²¹ V/m² where it is small.", "The remaining notes are on the crystal's structure and ground state.", "The crystal lies 12 meV per atom above another structure of this formula, one from our own calculations in space group Im-3m."]}, "run_times": {"this_property": ["r²SCAN single point with electric field gradients (8 atoms, 2,916 k-points): 12 s on 16 vCPUs (AMD EPYC).", "r²SCAN single point with electric field gradients (8 atoms, 1,372 k-points): 18 s on 4 vCPUs (AMD EPYC).", "r²SCAN single point (8 atoms, 864 k-points): 25 s on 4 vCPUs (AMD EPYC).", "Together these used 6.1 vCPU-minutes."]}}